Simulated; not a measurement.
{"formula": "C13H16Ru", "space_group": "P-1", "property": "effective masses", "method": {"name": "r²SCAN+rVV10 without spin–orbit coupling or phonons, as the bare bands' conductivity masses, averaged over each edge's carriers at 300 K", "program": "The DFT code and BoltzTraP2 26.3.1"}, "notes": ["A carrier's mass is the harmonic mean over directions.", "The distance to the next band is the least at one k-point, among the states within 0.1 eV of the edge.", "A density-of-states mass gives the effective density of states at 300 K, and can lie under the conductivity mass where a band isn't parabolic.", "Coordinates of k are in the reciprocal axes of the conventional cell.", "The remaining notes are on the crystal's structure and ground state.", "In a crystal of molecules, the gap in r²SCAN+rVV10 was typically 35 to 45% narrower than by G₀W₀ in our tests."], "values": {"electron_mass_mₑ": 8.6, "electron_masses_by_direction_mₑ": {"at 15° from [11−1]": 5.3, "at 21° from b": 10, "at 18° from [101]": 15}, "electron_density_of_states_mass_mₑ": 8.3, "effective_density_of_conduction_states_at_300_K_per_cm3": 6e+20, "conduction_bottom_at": "near k = (0.07, 0.11, 0.07)", "distance_to_the_next_conduction_band_eV": 0.01, "hole_mass_mₑ": 13, "hole_masses_by_direction_mₑ": {"at 14° from [11−1]": 8.2, "at 12° from [011]": 16, "at 17° from [101]": 21}, "hole_density_of_states_mass_mₑ": 10, "effective_density_of_valence_states_at_300_K_per_cm3": 8e+20, "valence_top_at": "zone-boundary point k = (0.5, 0, −0.5)", "distance_to_the_next_valence_band_eV": 0.0}, "structure": {"cell": {"a": 7.555, "b": 8.201, "c": 8.397, "alpha": 90.34, "beta": 108.79, "gamma": 92.28}, "sites": [["Ru", "2i", 0.2287, 0.2423, 0.2642], ["C", "2i", 0.0111, 0.9415, 0.8001], ["C", "2i", 0.0099, 0.3017, 0.3773], ["C", "2i", 0.0777, 0.7893, 0.7733], ["C", "2i", 0.1453, -0.006, 0.3257], ["C", "2i", 0.164, 0.2375, 0.5034], ["C", "2i", 0.2197, 0.8351, 0.2936], ["C", "2i", 0.2262, 0.0812, 0.4797], ["C", "2i", 0.244, 0.4453, 0.1053], ["C", "2i", 0.2607, 0.3885, 0.9389], ["C", "2i", 0.3859, 0.2421, 0.9643], ["C", "2i", 0.4035, 0.4493, 0.2551], ["C", "2i", 0.4355, 0.186, 0.1449], ["C", "2i", 0.4919, 0.6946, 0.7218], ["H", "2i", 0.0379, 0.5782, 0.608], ["H", "2i", 0.0764, 0.0098, 0.9165], ["H", "2i", 0.1204, 0.3557, 0.8533], ["H", "2i", 0.1529, 0.7331, 0.3397], ["H", "2i", 0.1447, 0.5402, 0.0949], ["H", "2i", 0.1921, 0.7383, 0.8712], ["H", "2i", 0.2334, 0.3073, 0.6181], ["H", "2i", 0.1917, 0.8145, 0.1591], ["H", "2i", 0.344, 0.0315, 0.5755], ["H", "2i", 0.3162, 0.4887, 0.8797], ["H", "2i", 0.3163, 0.1416, 0.878], ["H", "2i", 0.3703, 0.8323, 0.3571], ["H", "2i", 0.3755, 0.7129, 0.6085], ["H", "2i", 0.4354, 0.545, 0.3514], ["H", "2i", 0.4857, 0.7253, 0.0656], ["H", "2i", 0.4955, 0.0663, 0.1668]], "relaxed_in": "r²SCAN+rVV10", "starting_structure": "a measured one from the Crystallography Open Database"}, "ground_state": {"method": "r²SCAN+rVV10", "program": "dft", "energy_above_hull_meV_per_atom": 162, "magnetic_order": "none"}, "notes_on_the_results": {"on_the_method": {"known_error": "We have no test on crystals of molecules or on bands as narrow as its electrons' and holes', whose masses depend strongly on the functional, and whose real carriers often hop as small polarons."}}, "run_times": {"this_property": ["r²SCAN+rVV10 single point with band energies, 6 runs (60 atoms, 3×3×3 k-mesh): from 12 s (bands at 1 k-point) to 45 s (bands at 320 k-points) on 16 vCPUs (AMD EPYC), summing to 2.9 min.", "BoltzTraP2, band interpolation and Boltzmann transport (60 atoms, 8 bands, 483 irreducible k-points): 5 s on 4 vCPUs (Intel Xeon).", "Together these used 47 vCPU-minutes."]}}